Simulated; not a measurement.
{"formula": "WMo2Se2S4", "space_group": "P3m1", "property": "piezoelectric response", "method": {"name": "r²SCAN+rVV10, from the Berry phases and stresses of strained cells, the Born charges and the vibrations at Γ, at 0 K, with the response to a field in r²SCAN", "program": "dft", "known_error": "In our tests of r²SCAN on three crystals like wurtzite, d₃₃ was 2 to 20% from the measured one, and a soft crystal's coefficients, or those whose electrons' and atoms' parts largely cancel, can be much further off."}, "notes": ["The coefficients are the independent ones of one domain, in Voigt's notation, with x along a and y in the plane of a and b. e is for a held strain, and d for a free crystal. Both change sign in the inverted crystal.", "The values leave out spin–orbit coupling."], "caution": "Some of these results are doubtful; see the notes after them.", "values": {"largest_longitudinal_e_C_per_m2": null, "largest_longitudinal_d_pC_per_N": null, "largest_shear_d_pC_per_N": null, "size_of_hydrostatic_d_pC_per_N": null, "largest_longitudinal_g_mV_m_per_N": null, "largest_thickness_coupling_k2_percent": null, "largest_shear_thickness_coupling_k2_percent": null, "largest_clamped_film_e31f_C_per_m2": null, "largest_harvesting_figure_GPa": null, "e_C_per_m2": null, "d_pC_per_N": null}, "structure": {"cell": {"a": 3.212, "c": 19.619}, "sites": [["W", "1a", 0, 0, 0], ["Mo", "1a", 0, 0, 0.3461], ["Mo", "1b", "1/3", "2/3", 0.6725], ["Se", "1a", 0, 0, 0.5864], ["Se", "1a", 0, 0, 0.7587], ["S", "1b", "1/3", "2/3", 0.0789], ["S", "1b", "1/3", "2/3", 0.2674], ["S", "1b", "1/3", "2/3", 0.4248], ["S", "1b", "1/3", "2/3", 0.921]], "relaxed_in": "r²SCAN+rVV10", "starting_structure": "a calculated one from the Alexandria database"}, "ground_state": {"method": "r²SCAN+rVV10", "program": "dft", "energy_above_hull_meV_per_atom": 20, "magnetic_order": "none"}, "notes_on_the_results": {"notes": ["No reliable coefficients were found. With the atoms free, the lowest eigenvalue of the elastic constants, which counts a shear's constant twice, is −317.0 GPa, and still −13.1 GPa with the vibrations and strains stiffened by their likely error, so in this method the structure is mechanically unstable. The lowest eigenvalue belongs to the strain ε₄, with x along a and y in the plane of a and b. What the strained cells gave in r²SCAN+rVV10 follows. Those numbers are for a cell that is held in this shape, and don't count as results. Elastic constants, with the atoms free and no field: C₁₁ = 217, C₁₂ = 52.3, C₁₃ = 8.4, C₃₃ = 42.3, C₄₄ = −159 and C₁₄ = 0.0 GPa. Piezoelectric stress coefficients, with x along a and y in the plane of a and b: e₁₅ = −0.01, e₂₂ = −0.11, e₃₁ = 0.00 and e₃₃ = −0.01 C/m².", "The lowest vibration at Γ, at 5 cm⁻¹, is too near zero to tell whether the crystal would distort.", "The remaining notes are on the crystal's structure and ground state.", "At its size, the gap in r²SCAN+rVV10 is typically 20 to 40% too narrow, by our tests, and can be under half the real one."]}, "run_times": {"this_property": ["r²SCAN+rVV10 finite-difference Γ-point phonons with their ground state (9 atoms, 200 k-points): 2.8 min on 16 vCPUs (Intel Xeon).", "r²SCAN DFPT permittivity and Born charges with their ground state (9 atoms, 200 k-points, further k-points of its own for the field's response): 27 s on 16 vCPUs (AMD EPYC).", "r²SCAN+rVV10 single point with Berry-phase polarisation (9 atoms, 588 k-points): 60 s on 4 vCPUs (Intel Xeon).", "r²SCAN+rVV10 single point with Berry-phase polarisation, 4 runs (9 atoms, 588 k-points): 20 to 54 s each on 16 vCPUs (Intel Xeon), summing to 2.5 min.", "Together these used 95 vCPU-minutes."]}}